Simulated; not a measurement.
{"formula": "LaPd2Si", "space_group": "Cmcm", "property": "optical response and colour of a metal", "method": {"name": "r²SCAN", "program": "dft", "known_error": "In our tests on 21 metals, its reflectance near 633 nm missed the measured one by 4 percentage points in the median, but by 19 to 28 in copper, TiN and AuAl₂, and in an earlier test by 38 in VN."}, "notes": ["The spectrum is that of independent particles, without local fields or spin–orbit coupling. The free electrons' damping isn't calculated, but taken as 0.1 eV. The transitions between bands are smeared by 0.1 eV, and their lifetimes, which would smooth peaks and dips, are left out.", "A reflectance is a flat surface's at normal incidence, and the colour is that of its mirror reflection in daylight. They and ε are means over polarisations. The film is free-standing and has that mean ε, and the sunlight is AM1.5G. The sphere is far smaller than the wavelength, and a value for a range is a mean over photon energy. The dip is the lowest clear local minimum from 390 to 750 nm, and its place is only rough.", "r²SCAN misplaces the f levels of La, so the transitions from or to them are unreliable.", "The lowest plasmon is taken as the first energy at which ε₁ rises through zero with an ε₂ under 2, or under 5 if that zero is sharp. The strongest peak of energy loss can lie far higher. Over 8 eV ε₁ often grazes zero, so the plasmon can be many eV wide, and another zero could have counted. Its energy hasn't been tested against measurement."], "structure": {"cell": {"a": 4.084, "b": 10.923, "c": 6.999}, "sites": [["La", "4c", 0, 0.0618, 0.25], ["Pd", "8f", 0, 0.3387, 0.0534], ["Si", "4c", 0, 0.7806, 0.25]], "relaxed_in": "r²SCAN", "starting_structure": "a calculated one from the Alexandria database"}, "values": {"unscreened_plasma_energy_of_free_electrons_eV": 4.02, "least_unscreened_plasma_energy_over_polarisations_eV": 2.97, "polarisation_of_plasmon_and_onset": "along a", "lowest_plasmon_eV": 13.26, "interband_onset_eV": null, "reflectance_percent": {"450 nm": 46, "550 nm": 41, "633 nm": 48, "650 nm": 49}, "permittivity_at_633_nm": {"ε1": -0.33, "ε2": 12}, "dip_in_reflectance": {"wavelength_nm": 560, "reflectance_percent": 41}, "interband_ε2": {"0.5 eV": 44, "0.75 eV": 39, "1 eV": 32, "1.25 eV": 24, "1.5 eV": 16, "2 eV": 12, "3 eV": 12, "5 eV": 7.5}, "plasmonic_quality_−ε1/ε2_at_633_nm": 0.03, "colour_CIELAB": {"L*": 72, "a*": 4, "b*": -3, "C*": 4}, "sunlight_absorbed_by_an_opaque_piece_percent": 45, "daylight_through_a_10_nm_film_percent": 35, "width_of_hyperbolic_range_eV": 0.0, "absorption_of_a_small_sphere_in_water_um2_per_um3": {"400 to 700 nm": 18, "700 to 1350 nm": 6.9}, "mean_interband_ε2_from_800_to_2500_nm": 30}, "ground_state": {"method": "r²SCAN", "program": "dft", "energy_above_hull_meV_per_atom": 80, "magnetic_order": "none"}, "notes_on_the_results": {"notes": ["The free electrons' plasma energy is 4.02 eV (5.0 along a, 3.0 along b and 3.9 along c). The plasmon is given for light polarised along a, where the crystal conducts best. That polarisation's ε₁ first rises through zero at 2.06 eV, but with an ε₂ of 12 that is too damped to count as a plasmon. The lowest zero that is sharp, or has little loss, is the plasmon at 13.26 eV.", "For light polarised along a, the ε₂ of the transitions between bands is already over 1 at 0.3 eV, the lowest energy that is looked at, so no onset is given. A clear window, in which it stays under 1 just above the plasmon, is looked for only where the plasmon lies under 5 eV.", "At 633 nm, by axis, ε is −0.83 + 12i along a, 3.0 + 15i along b and −3.1 + 10i along c. Depending on the polarisation, it reflects 47% along a, 46% along b and 50% along c, a contrast of 4 points.", "The absorption of a small sphere of it in water has no strong, clear peak between 0.5 and 5 eV, but rises to 59 μm² per μm³ by 5 eV. The sphere's plasmon needs ε₁ near −3.5 and a small ε₂.", "From 4.21 eV to 5.31 eV, ε₁ is negative for one polarisation and positive for another, and that is the widest of several such stretches. But to count as hyperbolic it has to be larger in size than ε₂ in both, and no such range is 0.05 eV wide. Within that stretch it comes nearest at 5.05 eV, where ε is −0.32 + 7.4i along a, 1.6 + 8.3i along b and −1.3 + 6.8i along c.", "The remaining notes are on the crystal's structure and ground state.", "The crystal lies 80 meV per atom above another structure of this formula, one from OQMD in space group Cmcm too but with its atoms arranged differently."]}, "run_times": {"this_property": ["r²SCAN single point with independent-particle optics (8 atoms, 384 k-points, 143 bands, k·p interpolation between the k-points): 4.2 min on 4 vCPUs (Intel Xeon)."]}}